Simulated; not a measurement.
{"formula": "CaCoPt2Si2", "space_group": "Cmmm", "property": "orbital make-up of the electronic states", "method": {"name": "r²SCAN, with Löwdin's projections of the states", "program": "our DFT code", "known_error": "In our tests on 61 crystals, our DFT code and VASP agreed within 0.05 eV on a centre and 1 point on a share nine times in ten, but another choice of orbitals often changes a share by 10 to 60% of itself, and typically moves a centre by 0.1 eV, or by 0.3 for an early metal's d and 0.7 for a metal's p."}, "notes": ["Our DFT code projects the states on free atoms' orbitals, made orthogonal by Löwdin's method, and our own script averages over energy, so counts and shares are approximate.", "A shell's centre is the mean energy of the middle 80% of its filled states, over all its element's atoms, and its marks are the means around their 10% and 90% points. Its count includes its share of the bonds, so a formally empty shell has one too.", "Energies are from the Fermi level, and states are counted down to −12 eV, or −17 for Si 3p. A shell may have gaps between its marks, so its centre is a mean and needn't be a level. Weight in a distant band can pull a mark far out, and the centre too.", "Densities of states are of both spins, and are converged to about 5%, except beside narrow peaks and in dips. Those at the Fermi level are averaged over about 0.1 eV, so beside a steep edge they take in its tail.", "The rest of the states lies in shells that aren't named, such as most elements' outer s, or in no orbital, as between the atoms. Most metals' empty p shells aren't projected on, so their neighbours' counts and shares take in part of that weight.", "The empty d shell of Ca is projected on for the shares, and not for the counts.", "The d shell of Ca is wide enough to take in part of the neighbours' states, so its weight at the Fermi level can be too high.", "These states are calculated without spin–orbit coupling, which would split Pt 5d.", "The remaining notes are on the crystal's structure and ground state.", "r²SCAN puts the magnetic metals Cr, Fe and Co too low in energy beside many of their compounds, so one that has been made can seem unstable, most of all where that element is among its competing phases."], "values": {"filled_shells": {"Co 3d": {"electrons_per_atom": 8.1, "centre_eV": -1.95, "lower_mark_eV": -4.6, "upper_mark_eV": -0.9}, "Pt 5d": {"electrons_per_atom": 9.0, "centre_eV": -4.39, "lower_mark_eV": -6.8, "upper_mark_eV": -2.3}, "Si 3p": {"electrons_per_atom": 3.0, "centre_eV": -4.73, "lower_mark_eV": -7.9, "upper_mark_eV": -1.2}}, "states_at_the_fermi_level_per_eV_per_atom": 0.35, "mean_states_per_eV_per_atom_in_ranges_from_the_fermi_level": {"−1.5 to 0 eV": 0.62, "−0.3 to 0 eV": 0.31, "0 to 0.3 eV": 0.42, "0 to 1.5 eV": 0.43}, "shares_at_the_fermi_level_percent": {"Si 3p": 23, "Co 3d": 22, "Pt 5d": 19, "Ca 3d": 14, "the rest": 23}, "states_at_the_fermi_level_per_eV_per_atom_of_its_element": {"Ca 3d": 0.28, "Co 3d": 0.46, "Pt 5d": 0.2, "Si 3p": 0.24}}, "structure": {"cell": {"a": 5.554, "b": 9.104, "c": 3.689}, "sites": [["Ca", "2a", 0, 0, 0], ["Co", "2c", 0.5, 0, 0.5], ["Pt", "4f", 0.25, 0.25, 0.5], ["Si", "4i", 0, 0.3559, 0]], "relaxed_in": "r²SCAN", "starting_structure": "a calculated one, made by putting other elements into a structure from the Materials Project or the Crystallography Open Database and relaxing it with the learned potential PET-OMat"}, "ground_state": {"method": "r²SCAN", "program": "our DFT code", "energy_above_hull_meV_per_atom": 53, "magnetic_order": "none"}, "notes_on_the_results": {"notes": ["Within 1.5 eV of the Fermi level the density of states, per eV and atom and averaged over about 0.1 eV, is highest (1.39) at −1.15 eV. It stays above half of that from −2.38 to −0.98 eV, which reaches beyond those 1.5 eV. Within 1.5 eV of the Fermi level it is lowest (0.28) at −0.40 eV."]}, "run_times": {"this_property": ["Our DFT code, r²SCAN single point with density of states, 2 runs (6 atoms, 640 k-points, 3,528-point k-mesh for the density of states): 15 s each on 16 vCPUs (AMD EPYC).", "Of these, the runs added for the analysis of the shells (methods run: r²SCAN) used 4.0 vCPU-minutes.", "Of these, the runs added for the analysis of the Fermi level (methods run: r²SCAN) used 4.0 vCPU-minutes.", "A calculation may also rest on runs that weren't added for it."]}}